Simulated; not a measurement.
{"formula": "CsFe(SeO4)2", "space_group": "P-3m1", "property": "band gap", "method": {"name": "HSE06, without phonons or spin–orbit coupling", "program": "dft", "known_error": "In our tests on 44 magnetic insulators of 3d metals, HSE06 missed the measured gap, mostly an edge of absorption, by 0.7 eV on average, and was usually too wide."}, "notes": ["Whether the gap is direct is judged in the zone of the magnetic cell, which is twice as large as the crystal's primitive cell and folds its bands.", "Excitations within a partly filled d shell can absorb light far below this gap.", "The remaining notes are on the crystal's structure and ground state.", "r²SCAN+U can choose the wrong magnetic order, or give one to a crystal that really has none."], "caution": "The crystal's structure or ground state is in some doubt; see the notes after the results.", "values": {"band_gap_eV": 3.63, "gap_type": "direct", "least_direct_gap_eV": 3.63, "sizes_of_the_largest_moments_within_atomic_spheres_μB": {"Fe": 4.09}}, "structure": {"cell": {"a": 5.412, "c": 8.556}, "sites": [["Cs", "1a", 0, 0, 0], ["Fe", "1b", 0, 0, 0.5], ["Se", "2d", "1/3", "2/3", 0.295], ["O", "2d", "1/3", "2/3", 0.1063], ["O", "6i", 0.1672, 0.8328, 0.3569]], "relaxed_in": "r²SCAN+U (U = 2.5 eV on Fe)", "starting_structure": "a calculated one from the Materials Cloud three-dimensional crystals database, as copied in the data set Massive Atomic Diversity"}, "ground_state": {"method": "r²SCAN+U", "program": "dft", "energy_above_hull_meV_per_atom": 46, "band_gap_eV": 2.47, "magnetic_order": "antiferromagnetic"}, "notes_on_the_results": {"notes": ["The remaining notes are on the crystal's structure and ground state.", "The crystal lies 46 meV per atom above another structure of this formula, one from Alexandria in space group R-3.", "A non-collinear magnetic order, of which none was calculated, is likely to be lower."]}, "run_times": {"this_property": ["HSE06 single point with band energies (24 atoms, 18 k-points, bands at 6 k-points, spin-polarised): 2.0 min on 16 vCPUs (AMD EPYC)."]}}